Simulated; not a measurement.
{"formula": "InSb", "space_group": "F-43m", "property": "the formation energy and the cohesive energy", "method": {"name": "the RPA on formation and cohesion, starting from the crystal as relaxed in r²SCAN+rVV10", "program": "VASP 6.6.1", "as_run": ["VASP calculated the energy by the RPA, with exact exchange, on r²SCAN's orbitals, for the structure that r²SCAN+rVV10 relaxed, and moved no atom."], "by_quantity": ["formation energy, cohesive energy: RPA"], "in_general": "Exact exchange plus correlation in the random-phase approximation (RPA), on r²SCAN's orbitals, for the relaxed crystal, its elements and most free atoms, without vibrations. It takes metals and magnets. In our tests it missed 41 measured formation enthalpies by 0.05 eV per atom on average, and r²SCAN by 0.07. Twelve light insulators' cohesive energies were 0.1 to 0.4 eV per atom below the measurements in Goldzak et al. (2022). VASP gives the exchange and correlation energies. In a second check, our DFT code repeats them for the crystal and most elements, but no free atom. Our own scripts combine and extrapolate runs with several cutoffs, k-meshes, boxes and frozen cores.", "caveats": ["The error is judged from the changes with the k-mesh and from tests against a second program. The cohesive energy's error also has an allowance for the free atoms, which is largest, and partly a guess, for an open d shell. Both errors leave out the RPA's own error.", "The RPA's orbitals, r²SCAN's and not PBEsol's, were chosen here partly because they matched measured energies and volumes slightly better, in tests that may have included this crystal."]}, "notes": ["VASP calculated the energy by the RPA, with exact exchange, on r²SCAN's orbitals, for the structure that r²SCAN+rVV10 relaxed, and moved no atom.", "The error is judged from the changes with the k-mesh and from tests against a second program. The cohesive energy's error also has an allowance for the free atoms, which is largest, and partly a guess, for an open d shell. Both errors leave out the RPA's own error. Between two forms of one formula the elements cancel, which usually leaves an error of 0.01 to 0.025 eV per atom. The calculations went as far as 216 k-points for InSb."], "structure": {"cell": {"a": 6.522}, "sites": [["In", "4a", 0, 0, 0], ["Sb", "4c", 0.25, 0.25, 0.25]], "relaxed_in": "r²SCAN+rVV10", "starting_structure": "a measured one from the Crystallography Open Database"}, "values": {"formation_energy_by_the_RPA_in_eV_per_atom": -0.16, "cohesive_energy_by_the_RPA_in_eV_per_atom": 2.77}, "notes_on_the_results": {"notes": ["Formation energy by the RPA: −0.16 ± 0.03 eV per atom, from fcc In (space group Fm-3m) and rhombohedral Sb (space group R-3m), whose energies were found beforehand. Solid In and Sb are as r²SCAN+rVV10 relaxed them.", "r²SCAN+rVV10 itself gives a formation energy of −0.201 eV per atom.", "Cohesive energy by the RPA: 2.77 ± 0.07 eV per atom, from free atoms, without zero-point motion. For comparison, it gives 2.47 for fcc In and 2.73 for rhombohedral Sb, in eV per atom.", "r²SCAN+rVV10 itself gives a cohesive energy of 2.92 eV per atom. On the same structure as the RPA, exact exchange alone gives 1.2 eV per atom. All of these leave out spin–orbit coupling, which lowers a free atom of In, whose shell is open. That alone would make a measured cohesive energy lower, by up to about 0.10 eV per atom."], "on_the_method": {"uncertainty_of_the_calculation": {"formation energy": "0.03 eV per atom", "cohesive energy": "0.07 eV per atom"}}}, "run_times": {"this_calculation": ["Choice of k-meshes: 1 s on 4 vCPUs (AMD EPYC).", "VASP, r²SCAN ground state (2 atoms, 18×18×18 k-mesh): 48 s on 16 vCPUs (AMD EPYC).", "VASP, RPA@r²SCAN total energy with its ground state (2 atoms, 32 k-points, 400 eV cutoff, all bands, 267 eV response cutoff): 6.3 min on 16 vCPUs (Intel Xeon).", "VASP, EXX@r²SCAN energy with its ground state, 2 runs (2 atoms, 32 k-points): 27 to 35 s each on 16 vCPUs (AMD EPYC).", "VASP, RPA@r²SCAN total energy at reduced cutoffs with its ground state, 3 runs (2 atoms, 320 eV cutoff, bands to 131 eV, 90 eV response cutoff): from 52 s (32 k-points) to 4.1 min (6×6×6 k-mesh) on 16 vCPUs (AMD EPYC), summing to 7.1 min.", "Together these used 4.1 vCPU-hours."]}}